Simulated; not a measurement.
{"formula": "Ca(OH)Cl", "space_group": "P6_3mc", "property": "point defect", "of": {"defect": "S on Cl's site"}, "method": {"name": "r²SCAN supercell at one k-point, searched from several starting structures in PBEsol, relaxed in VASP, given its energies by single points in our DFT code, corrected for its size, and set against HSE06's band edges", "program": "VASP 6.6.1 for the supercells' structures, with our DFT code for their energies, our DFT code for the band edges and the permittivity, and pydefect 0.10.1 for the correction", "known_error": "Twenty-four acceptors' levels were 0.26 eV from measured ones on average, and mostly too deep; formation energies were 0.5 eV off for Schottky and Frenkel pairs, nearly all in halides, and a like calculation of neutral oxygen vacancies was 0.8 eV off. All those tests but the oxygen vacancies' had VASP's energies for the supercells, and not our DFT code's. The cells weren't relaxed again in our DFT code, which would usually change the energies only slightly. A capture's relaxation and emission peak are more sensitive to that."}, "notes": ["Charges from +3 to −1 were calculated, in a supercell of 56 atoms whose images lie 10.2 Å apart. There, at one mean-value k-point, away from Γ, VASP relaxed 19 defect structures with PBEsol, and then, with r²SCAN, the best at each charge that the defect held. A relaxation stops, often at its first step in the second functional, once it is predicted to gain under 4 meV more in the first or 8 meV in the second, and that gain is counted. One that runs out of steps may have up to 50 meV left. The size correction (after Kumagai and Oba) uses a static permittivity of 6.2 to 7.0 by axis.", "The remaining notes are on the crystal's structure and ground state.", "The gap in r²SCAN is typically 20 to 30% too narrow, by our tests."], "caution": "Some of these results are doubtful; see the notes after them.", "structure": {"cell": {"a": 3.866, "c": 9.81}, "sites": [["Ca", "2b", "1/3", "2/3", 0], ["O", "2a", 0, 0, 0.0667], ["H", "2a", 0, 0, 0.1652], ["Cl", "2b", "1/3", "2/3", 0.3164]], "relaxed_in": "r²SCAN", "starting_structure": "a calculated one from the Materials Project"}, "values": {"host_band_gap_eV": 6.89, "stable_charges": [3, 1, 0, -1], "further_charges_may_be_stable": true, "transition_levels": [{"charges": "+3/+1", "above_valence_band_eV": 1.17, "below_conduction_band_eV": 5.72}, {"charges": "+1/0", "above_valence_band_eV": 1.94, "below_conduction_band_eV": 4.96}, {"charges": "0/-1", "above_valence_band_eV": 2.62, "below_conduction_band_eV": 4.27}], "formation_energy_with_fermi_level_at_valence_band_top_eV": {"+3": null, "+2": -1.14, "+1": 0.01, "0": 1.95, "-1": 4.57}, "formation_energy_with_fermi_level_in_mid_gap_eV": 1.12, "growth_for_these_energies": {"favours_the_defect": "most", "chemical_potentials_from_elements_at_0_K_eV": {"S": -0.47, "Cl": -1.89}, "in_equilibrium_with": ["H₂ gas at 1000 K and 1 bar", "solid CaS from the Materials Project", "solid CaSO₄ from the Materials Project"]}, "unpaired_electrons": {"+3": null, "+1": 0, "0": 1, "-1": 0}, "capture_of_a_carrier": {"charge_before": 0, "captures": "electron", "zero_phonon_line_eV": 4.27, "relaxation_energy_eV": null, "mean_phonon_energy_meV": null, "huang_rhys_factor": null, "classical_barrier_to_nonradiative_capture_eV": null, "emission_peak_if_radiative_eV": null, "emission_width_at_300_K_eV": null}}, "ground_state": {"method": "r²SCAN", "program": "our DFT code", "energy_above_hull_meV_per_atom": 0, "magnetic_order": "none"}, "notes_on_the_results": {"notes": ["Aligned by the mean electrostatic potential, HSE06's valence-band top lies 0.62 eV below r²SCAN's, and its conduction-band bottom 0.17 eV above r²SCAN's, whose gap is 6.11 eV with the supercell's settings. Unless it is said below, a deep level stays put while those edges move, so its depth changes by that edge's shift.", "The formation energies and levels are from single points in our DFT code with r²SCAN, at the same k-point, on the structures that VASP relaxed: the perfect cell's and the defect's at charges of +3, +2, +1, 0 and −1. The elements' energies are our DFT code's too, as the chemical potentials are. The structures, the spins, the orbitals that decide which states count and the relaxation that follows a capture are VASP's. So are r²SCAN's own gap and band edges above, and the energy by which the perfect crystal traps a carrier, which therefore compares only roughly with the energies here.", "The level (+3/+1) takes more than one electron at once, but there the charge +2 lies 0.01 eV higher, so near that a negative U isn't shown.", "At a charge of −1, it has 3 H at 2.45 Å and 4 Ca at 2.78 to 2.90 Å, where Cl had 3 H at 2.68 Å and 4 Ca at 2.87 to 3.10 Å. At a charge of 0, with one unpaired electron and 84% of the atoms' spin on one S, it has 3 H at 2.58 to 2.63 Å and 4 Ca at 2.91 to 3.04 Å, where Cl had 3 H at 2.68 Å and 4 Ca at 2.87 to 3.10 Å. At a charge of +1, it has 1 O at 1.76 Å, 3 H at 2.17 to 2.75 Å and 3 Ca at 2.90 to 3.02 Å, where Cl had 3 H at 2.68 Å and 4 Ca at 2.87 to 3.10 Å (of which 1 Ca is now 3.56 Å away), and lies 0.6 Å off the site, and one O atom has moved 1.0 Å towards the defect's site. At a charge of +3, it has 2 O at 1.65 Å, 2 H at 2.15 to 2.25 Å and 1 Ca at 2.86 Å, where Cl had 3 H at 2.68 Å and 4 Ca at 2.87 to 3.10 Å (of which 3 Ca are now 3.64 to 4.62 Å away and 1 H is now 2.95 Å away), and lies 1.7 Å off the site, and one O atom has moved 1.7 Å towards the defect's site.", "At a charge of 0 the defect can capture an electron from the conduction-band bottom, which frees 4.27 eV. The energy that the atoms then give to phonons is too sensitive to the small forces that were left on the initial structure, so it isn't given, and nor is what follows from it. Any error in HSE06's gap passes into these energies. The electron is taken from its band's edge, though by this method it first traps itself in this crystal, by perhaps 0.22 eV, which would lower the zero-phonon line by as much.", "At a charge of +3 at least one starting structure didn't settle, or rearranged the whole cell, and is left out.", "Where this defect's charge is +3, +2 or +1, an atom has left its site, or a carrier lies some way off, so the defect has no clear centre. The size correction's point charge is then put at whichever of several places, among the defect's parts, makes the correction largest. One point charge describes so extended a defect only roughly, so those energies and their levels are less sure.", "Cl₂, H₂ and O₂ are taken as no richer than at 1000 K and 1 bar, and all else is at 0 K. With the Fermi level near enough to the valence-band top, or less than 2.32 eV below the conduction-band bottom, its energy is below zero, so it would form until it had pushed the Fermi level back.", "The size correction reaches 2.7 eV, so the energy at a charge of +3 is less sure. No charge more positive than +3 was calculated, though it may reach one, so a level may be missing, and the formation energy too high. Only the nearest neighbours are listed, so longer bonds may be left out. HSE06 often makes so wide a gap too narrow, by a few tenths of an eV or, in the widest, by over 2 eV, so levels may lie further from one edge or both than is given, and one just inside the true gap may be missed. The edges' error also passes into the formation energies of charged states, and of those with a shallow or localised carrier.", "With two or more holes, this defect may have a lower structure than the search found, since the atoms around it can then bond or move in more ways than were tried. So the values that this is likeliest to change aren't given, and the others are for the structures that were found."]}, "run_times": {"this_property": ["Our DFT code, r²SCAN single point (8 atoms, 108 k-points): 7 s on 4 vCPUs (Intel Xeon).", "Our DFT code, HSE06 single point with band energies (8 atoms, 50 k-points, bands at 1 k-point): 7 s on 16 vCPUs (AMD EPYC).", "Our DFT code, r²SCAN single point with band energies (8 atoms, 192 k-points, bands at 4 k-points): 8 s on 4 vCPUs (Intel Xeon).", "Our DFT code, r²SCAN DFPT Γ-point phonons, permittivity and Born charges with their ground state (8 atoms, 108 k-points, further k-points of its own for the field's response): 23 s on 4 vCPUs (AMD EPYC).", "pydefect, finite-size charge corrections, 24 runs: 1 to 3 s each on 4 vCPUs (AMD EPYC), summing to 38 s.", "Our DFT code, r²SCAN single point, 6 runs (56 atoms, 1 k-point): from 11 s (charged cell) to 32 s (spin-polarised) on 4 vCPUs (Intel Xeon), summing to 1.7 min.", "Its runs, timed or not, include those on the perfect crystal, and any on an element, but not those behind its hull of competing phases."]}}